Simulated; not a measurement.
{"formula": "Sb2OSeS", "space_group": "C2/m", "property": "band gap", "method": {"name": "HSE06, without phonons or spin–orbit coupling, but for the values that name the coupling", "program": "dft", "known_error": "In our tests on 150 semiconductors to which it gave 1 to 4 eV, HSE06 missed the measured gap by 0.3 eV on average, and was up to about 1 eV too narrow in ionic ones."}, "notes": ["HSE06's band edges were sought on its k-mesh, at points where the ground state's bands lie at or near their edges, and where its own levels pointed to a narrower gap. So a place that symmetry doesn't fix is usually taken from those bands, and is only rough.", "The change that spin–orbit coupling makes to the gap is from HSE06 made self-consistent with it.", "In our tests on 16 gaps under 4 eV, HSE06 with the coupling was 0.2 eV narrower than measured on average, and it can be 1 eV narrower in an ionic crystal.", "Coordinates of k are in the reciprocal axes of the conventional cell."], "structure": {"cell": {"a": 11.244, "b": 4.07, "c": 10.275, "beta": 103.62}, "sites": [["Sb", "4i", 0.1147, 0, 0.388], ["Sb", "4i", 0.2014, 0, 0.8669], ["O", "4i", 0.2554, 0, 0.0689], ["Se", "4i", 0.4171, 0, 0.808], ["S", "4i", 0.3355, 0, 0.4125]], "relaxed_in": "r²SCAN+rVV10", "starting_structure": "a calculated one, made by putting other elements into a structure from the Materials Project or the Crystallography Open Database and relaxing it with the learned potential PET-OMat"}, "values": {"band_gap_eV": 1.62, "gap_type": "indirect, but nearly direct", "valence_top_at": "near k = (0.96, 0, −0.12)", "conduction_bottom_at": "zone-boundary point k = (1, 0, −0.5)", "least_direct_gap_eV": 1.64, "least_direct_gap_at": "zone-boundary point k = (1, 0, −0.5)", "band_gap_with_spin_orbit_eV": 1.57, "gap_type_with_spin_orbit": "direct, or nearly so", "least_direct_gap_with_spin_orbit_eV": 1.57}, "ground_state": {"method": "r²SCAN+rVV10", "program": "dft", "energy_above_hull_meV_per_atom": 3, "band_gap_eV": 1.22, "band_gap_with_spin_orbit_eV": 1.18, "magnetic_order": "none"}, "notes_on_the_results": {"notes": ["At their nearest, the two edges' k-points lie 0.24 Å⁻¹ apart."]}, "run_times": {"this_property": ["HSE06 single point with band energies, 2 runs (10 atoms): 16 s (25 k-points, bands at 2 k-points) and 37 s (80 k-points, bands at 5 k-points) on 16 vCPUs (AMD EPYC).", "HSE06+SOC single point with band energies (10 atoms, 25 k-points, bands at 2 k-points): 2.1 min on 16 vCPUs (AMD EPYC).", "Together these used 48 vCPU-minutes."]}}